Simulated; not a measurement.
{"formula": "Ta2Nb2Mn", "space_group": "I4/mmm", "property": "magnetic ground state among collinear orders", "method": {"name": "r²SCAN", "program": "dft", "known_error": "On metals of V to Ni other than oxides and halides in our tests, it told rightly whether a magnet has a net moment or is an antiferromagnet in 82 of 96, made strong magnets' net moments 14% too large on average, and gave moments to 13 of 22 that have no magnetic order. Its competing phases and elements may have used any of our builds. Put on one zero, their energies agreed within 0.13 meV per atom in nine of ten, but about one magnetic run in fifty ended in another state."}, "notes": ["The values leave out spin–orbit coupling."], "values": {"magnetic_order": "none", "kind_of_order_is_decided_in_this_method": true, "net_moment_μB_per_formula_unit": 0.0}, "structure": {"cell": {"a": 3.167, "c": 16.381}, "sites": [["Ta", "4e", 0, 0, 0.409], ["Nb", "4e", 0, 0, 0.1992], ["Mn", "2a", 0, 0, 0]], "relaxed_in": "r²SCAN", "starting_structure": "a calculated one from the Alexandria database"}, "ground_state": {"method": "r²SCAN", "program": "dft", "energy_above_hull_meV_per_atom": 55}, "notes_on_the_results": {"notes": ["This is the lowest state found from ten collinear starts. With the two compared states relaxed and with the full k-points, this state lies 113 meV per Mn below parallel spins."]}}